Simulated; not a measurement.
{"formula": "Rb3Ce2SnS6", "space_group": "C2/m", "property": "altermagnetism and spin splitting", "method": {"name": "r²SCAN+rVV10", "program": "dft", "known_error": "Its classing of a given order agreed with a second analysis for all 137 antiferromagnets in our tests, so it is as sure as the calculated order and structure."}, "notes": ["In the calculated order, spins are opposed in all of the Ce–Ce pairs at 4.20 Å and in none at 4.21 Å. The real crystal's pattern can be another.", "The values leave out spin–orbit coupling.", "The remaining notes are on the crystal's structure and ground state.", "r²SCAN leaves the 4f electron of trivalent Ce at the Fermi level, which can make an insulator a metal. A partly filled 4f shell has several states in r²SCAN, and a calculation can end in one that is up to 0.1 eV per atom above the lowest.", "r²SCAN+rVV10 can give a metal moments that are too large, or that the real one lacks, and can choose the wrong order."], "caution": "The crystal's structure or ground state is in some doubt; see the notes after the results.", "structure": {"cell": {"a": 7.282, "b": 12.598, "c": 7.9, "beta": 107.81}, "sites": [["Rb", "2a", 0, 0, 0], ["Rb", "4g", 0, 0.3397, 0], ["Ce", "4h", 0, 0.1672, 0.5], ["Sn", "2d", 0, 0.5, 0.5], ["S", "4i", 0.2189, 0, 0.6948], ["S", "8j", 0.2392, 0.3268, 0.6976]], "relaxed_in": "r²SCAN+rVV10", "starting_structure": "a calculated one from the Alexandria database"}, "values": {"is_altermagnet": false, "largest_spin_moment_within_a_sphere_μB": 0.57}, "ground_state": {"method": "r²SCAN+rVV10", "program": "dft", "energy_above_hull_meV_per_atom": 27, "magnetic_order": "antiferromagnetic", "kind_of_order_is_decided_in_this_method": false}, "notes_on_the_results": {"notes": ["It isn't an altermagnet, since a translation takes one spin's atoms to the other's, which makes the two spins' bands the same at every k-point. None of the orders that were searched is one.", "The remaining notes are on the crystal's structure and ground state.", "The magnetic order is undecided, since the states that were compared may fill their orbitals differently.", "The ground state's Fermi level lies less than 0.1 eV above a gap of about 0.3 eV, with 2 electrons between them for every 24 atoms, and less than 0.1 eV below a gap of about 0.7 eV, with 2 holes between them for every 24 atoms."]}}